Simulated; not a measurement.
{"step": "CH3CH2OH* → CH3CHOH* + H*", "covered_by": "CH2CHCH2*, 3 in the cell, or 2.9 a nm²", "face": "Ru(0001)", "about": "Part of a network of reactions for the thermal atomic layer deposition of Ru on itself. The slab was cut from the crystal at rev-vdW-DF2's lattice (a = 2.711, c = 4.276 Å), and is 6.4 Å thick, with its lowest 50% of atoms held. In rev-vdW-DF2's tests of this slab with Cl, CO and an adatom, a finer k-mesh than the energies' moved an energy of adsorption by up to 0.01 eV (0.5%), a wider cell (where the site was the same) by 0.01 eV (0.6%), and more held layers by 0.07 eV (3.3%), where the percentages are of those energies' mean size.", "method": "Plane-wave PAW DFT in our DFT code. rev-vdW-DF2 made the structures and vibrations, from starts that learned potentials proposed, and r²SCAN+rVV10, optB88-vdW and RPBE are single points on those structures. optB88-vdW is close kin to rev-vdW-DF2, so their agreement shows little. RPBE has no dispersion, so it binds large fragments too weakly, to the slab and to each other. A star marks what is adsorbed. Energies are electronic, with no zero-point energy unless they say so. PET-MAD ran with D3 dispersion. The slab is Ru64, with its lowest 32 atoms held, in a cell of 1.02 nm² by 25 Å, with a dipole correction. Its k-mesh is 2×2 shifted for structures and 3×3 shifted for energies, which are extrapolated from a Gaussian smearing of 0.2 eV. Each energy had a search for lower electronic states. rev-vdW-DF2's also tested for a magnet, and the other methods have spin only where it found one. In a bond or a structure the slab's atoms are marked (s) and the layer's (l), and z is from the slab's highest atom under the layer alone. Atoms count as bonded within 1.22 times the sum of their covalent radii plus 0.1 Å, and hollows of different stacking aren't told apart. Wavenumbers are with the slab held still, so by the reduced mass the stretch of a bond to one of its atoms is too low, by up to about half where that atom is much the lighter. The layer is held still too, so the stretch of a heavy atom's bond to one of its light atoms can be several times too low. The layer's copies are spectators, and whatever the equation names is added to them. Every structure has that same count, which stay whole on the slab but are arranged anew, and its energy is taken against the layer alone, as its own search arranged it, which needn't be the lowest way. What is added can squeeze the spectators into the rest of a small cell, which can cost more than on a wide face at this coverage. Only a metal atom that is added, bare or in a complex, may bond to spectators, and not if one of its ligands is their like. Any other bond to one counts as another species, and so as another step. Whether such a layer would form, or last at a process's temperature, isn't tested here. Each reactant and product is at its lowest found, in a cell of its own with the whole layer.", "the_layer_alone_in_rev-vdW-DF2": {"copies_by_their_bonds": {"C to 1 Ru (×3)": 2, "C to 1 Ru; C to 2 Ru (×2)": 1}}, "search": "The learned potential PET-MAD began 18 scans and 40 guesses with the bonds half made, tried tops in 112 further arrangements of the spectators, and refined the lowest. DFT tried 3 of its lowest paths, and a lower one may exist. Moves between sites, of the spectators too, are taken to be faster than the step.", "known_errors": ["Against 15 barriers of small molecules on Ru, Rh, Ir and NiAl, derived from measurements (three are those of functionals that match molecular beams, one of them RPBE), the mean absolute error was 0.41 eV (46% of the mean size) in rev-vdW-DF2, 0.50 (55%) in r²SCAN+rVV10, 0.35 (39%) in optB88-vdW and 0.16 (18%) in RPBE. On average rev-vdW-DF2 put the 7 from the gas 0.56 eV (77%) too low, the 5 splittings on the surface 0.29 eV (31%) too low and the 3 recombinations 0.28 eV (22%) too high. In rev-vdW-DF2, 29 differences between them of over 0.2 eV (0.87 on average) were 58% off, and 86% had the right sign. So rev-vdW-DF2 missed our pass mark (0.2 eV and 25%, with differences under 50% off and 85% right in sign). RPBE met it. Trends between faces are barely tested. No measured case had a halogen, a precursor or a large ligand, or was on Mo or a silicide.", "That check is of clean faces. Among spectators only two values were checked, water's binding among O on Ru and CO's barrier to burning among O on Rh (with 0.44 of a layer, against the measured 0.5), and the mean absolute error was 0.18 eV (20% of the mean size) in rev-vdW-DF2, 0.33 (37%) in r²SCAN+rVV10, 0.18 (21%) in optB88-vdW and 0.27 (30%) in RPBE. These are too few for a pass.", "A lower arrangement may exist. A fragment that is no step's reactant has seldom had such a start.", "Of 161 random states and tops on covered faces, a search twice as long from another seed found one lower by over 0.1 eV for 29 (18%), by 1.12 eV at most, and only a higher one for 25. It found one for 1 of the 2 that had none.", "In 14 random cases with no spin in the narrower cells, VASP's r²SCAN+rVV10 gave the saddles' heights over their two ends within 0.008 eV of this program's on average (1.0% of their mean size), and 0.04 eV at worst."], "outcome": "The top is a saddle that was converged on DFT's forces, with a negative curvature along its mode. DFT relaxations from its two sides gave the structures before and after it. Those could stop at 0.05 eV/Å, so either may be a shelf and no true minimum.", "top_above_the_reactants_eV": {"covered": {"rev-vdW-DF2": 0.85, "r²SCAN+rVV10": 0.82, "optB88-vdW": 0.94, "RPBE": 1.16, "range": "0.34 eV, 36% of their mean size (0.12 eV without RPBE)"}, "clean": {"rev-vdW-DF2": 0.63, "r²SCAN+rVV10": 0.63, "optB88-vdW": 0.75, "RPBE": 0.83}}, "top_above_the_free_molecule_eV": {"covered": {"rev-vdW-DF2": 0.24, "r²SCAN+rVV10": 0.06, "optB88-vdW": 0.25, "RPBE": 1.48, "range": "1.42 eV, 280% of their mean size (0.19 eV without RPBE)", "signs": "agree"}, "clean": {"rev-vdW-DF2": -0.2, "r²SCAN+rVV10": -0.39, "optB88-vdW": -0.12, "RPBE": 0.8}}, "top_above_the_products_eV": {"covered": {"rev-vdW-DF2": 1.06, "r²SCAN+rVV10": 1.17, "optB88-vdW": 0.98, "RPBE": 0.78, "range": "0.39 eV, 39% of their mean size (0.19 eV without RPBE)"}, "clean": {"rev-vdW-DF2": 0.86, "r²SCAN+rVV10": 0.94, "optB88-vdW": 0.82, "RPBE": 0.73}}, "reaction_energy_eV": {"covered": {"rev-vdW-DF2": -0.21, "r²SCAN+rVV10": -0.35, "optB88-vdW": -0.04, "RPBE": 0.38, "range": "0.73 eV, 298% of their mean size (0.31 eV without RPBE)", "signs": "differ, but only by RPBE's"}, "clean": {"rev-vdW-DF2": -0.22, "r²SCAN+rVV10": -0.31, "optB88-vdW": -0.07, "RPBE": 0.09}}, "rise_of_the_top_from_the_clean_face_eV": {"rev-vdW-DF2": 0.44, "r²SCAN+rVV10": 0.45, "optB88-vdW": 0.38, "RPBE": 0.68, "range": "0.30 eV, 62% of their mean size (0.07 eV without RPBE)", "signs": "agree"}, "rates": {"about": "By transition-state theory, at kT/h over the highest in free energy of the top and the two sides, with no tunnelling, diffusion or count of equivalent paths. Where two fragments meet, a constant is per site, and is to be multiplied by both coverages. The adsorbate's atoms vibrate harmonically on a rigid slab, with imaginary modes and those under 50 cm⁻¹ raised to that, which understates the entropy of what is loosely bound. They leave out the layer's own vibrations and the entropy of its arrangements.", "°C": [200, 300, 400], "forward": {"rev-vdW-DF2_zero_point_change_to_the_top_eV": -0.15, "rev-vdW-DF2_prefactor_over_the_top_at_300_°C_per_s": "6.1e+11", "log10_rate_constant_per_s": {"rev-vdW-DF2": [4.3, 5.6, 6.6], "r²SCAN+rVV10": [4.6, 5.9, 6.9], "optB88-vdW": [3.3, 4.9, 5.9], "RPBE": [1.0, 2.9, 4.3], "range": [3.6, 3.0, 2.6], "range_without_RPBE": [1.3, 1.0, 1.0]}}, "backward": {"rev-vdW-DF2_zero_point_change_to_the_top_eV": 0.01, "rev-vdW-DF2_prefactor_over_the_top_at_300_°C_per_s": "2.0e+13", "log10_rate_constant_per_s": {"rev-vdW-DF2": [1.8, 3.8, 5.3], "r²SCAN+rVV10": [0.6, 2.8, 4.4], "optB88-vdW": [2.6, 4.6, 5.9], "RPBE": [4.8, 6.3, 7.4], "range": [4.2, 3.5, 3.0], "range_without_RPBE": [2.0, 1.8, 1.5]}}, "from_the_gas": {"about": "Of an ideal gas that is trapped at every collision, and then either leaves or takes this step, on 15 sites a nm². It assumes a free way to where the path begins, which may be a ready hole in the layer, so the real chance may be orders of magnitude lower.", "collisions_per_site_and_s_at_10_Pa": [12000.0, 11000.0, 10000.0], "log10_chance_per_collision_if_the_way_in_is_free": {"rev-vdW-DF2": [-5.9, -5.6, -5.3], "r²SCAN+rVV10": [-4.1, -4.0, -4.0], "optB88-vdW": [-6.1, -5.7, -5.4], "RPBE": [-19.2, -16.5, -14.6], "range": [15.1, 12.5, 10.6], "range_without_RPBE": [2.0, 1.7, 1.4]}}}, "in_rev-vdW-DF2": {"apart": {"CH3CH2OH*": "no bond to the slab", "CH3CHOH*": "C to 2 Ru; H to 1 Ru; O to 1 Ru", "H*": "H to 3 Ru"}, "along_the_path": {"before": {"eV_against_the_top_on_the_structures_mesh": -0.77, "parting_C5–H6_Å": 1.11, "bonded": "no bond to the slab"}, "top": {"eV_against_the_top_on_the_structures_mesh": 0.0, "parting_C5–H6_Å": 1.51, "bonded": "C to 1 Ru; H to 1 Ru; O to 1 Ru"}, "after": {"eV_against_the_top_on_the_structures_mesh": -0.81, "parting_C5–H6_Å": 2.77, "bonded": "C to 2 Ru; H to 3 Ru; H to 1 Ru; O to 1 Ru"}}, "at_the_top": {"bonds_to_the_slab_Å": {"C5–Ru(s)": [2.36], "H6–Ru(s)": [1.71], "O8–Ru(s)": [2.31]}, "own_bonds_Å": {"C1–H2": 1.1, "C1–H3": 1.1, "C1–H4": 1.1, "C1–C5": 1.52, "C5–H7": 1.1, "C5–O8": 1.45, "O8–H9": 0.99}, "bader_charge_e": -0.17, "bader_charges_e": {"C1": 0.02, "H2": -0.01, "H3": 0.01, "H4": 0.03, "C5": 0.29, "H6": -0.05, "H7": 0.04, "O8": -1.04, "H9": 0.54}, "work_function_eV": {"the_layer_alone": 3.92, "with_it": 3.63}, "wavenumbers_cm-1": "924i 99 113 128 215 242 258 375 438 464 603 805 902 999 1028 1069 1217 1311 1348 1429 1430 1715 2923 2975 3014 3038 3442", "to_the_nearest_spectators_Å": ["H9–H(l) 2.07", "H2–H(l) 2.16", "O8–H(l) 2.46"], "structure_Å": "C1 0.00 0.00 3.47; H2 0.33 -1.05 3.40; H3 0.41 0.43 4.40; H4 -1.10 0.00 3.54; C5 0.46 0.80 2.27; H6 0.02 -0.28 1.30; H7 0.19 1.86 2.37; O8 1.91 0.77 2.19; H9 2.19 -0.17 2.25; Ru(s) -0.25 0.81 0.02; Ru(s) 2.42 0.83 -0.06; H(l) 3.14 -1.97 2.61; H(l) -0.15 -3.00 2.61; H(l) 4.26 1.41 2.53"}}, "notes": ["CH3CH2OH* is bound differently on the clean face (O to 1 Ru), so the two faces' values are of unlike states.", "In RPBE the reactant lies above the free molecule at this structure, so barriers and rates from that state mean little there."], "doubts": ["The barrier to getting through the layer from the gas has no estimate here, and may be what limits this step."], "run_times": ["a search for a fragment's layers with the learned potential PET-MAD (136 atoms): 3,846 s on 16 vCPUs (AMD EPYC).", "anneals by molecular dynamics, and relaxations with a learned potential, and not DFT (88 atoms): 125 s on one shared H100.", "relaxations with a learned potential, and not DFT (88 atoms): 2 s on one shared H100.", "rev-vdW-DF2 relaxation of a slab in our DFT code, 4 runs (88 atoms): 64 to 194 s each on 16 vCPUs (AMD EPYC).", "rev-vdW-DF2 single point on a slab in our DFT code, with a search for lower electronic states, 3 runs (88 to 97 atoms): 24 to 456 s each on 16 vCPUs (AMD EPYC, Intel Xeon).", "a search for a fragment's poses with the learned potential PET-MAD (73 atoms): 153 s on 16 vCPUs (AMD EPYC).", "a search for a step's saddles with the learned potential PET-MAD, 2 runs (73 to 97 atoms): 851 to 1,447 s each on 16 vCPUs (AMD EPYC).", "a search for a fragment's poses among spectators with the learned potential PET-MAD (97 atoms): 516 s on 16 vCPUs (AMD EPYC).", "rev-vdW-DF2 search for a saddle and its ends in our DFT code, with the learned potential PET-MAD choosing the steps (97 atoms): 1,073 s on 16 vCPUs (AMD EPYC).", "r²SCAN+rVV10 single point on a slab in our DFT code, with a search for lower electronic states, 2 runs (88 to 97 atoms): 158 to 413 s each on 16 vCPUs (AMD EPYC, Intel Xeon).", "optB88-vdW single point on a slab in our DFT code, with a search for lower electronic states, 2 runs (88 to 97 atoms): 54 to 55 s each on 16 vCPUs (AMD EPYC).", "RPBE single point on a slab in our DFT code, with a search for lower electronic states, 2 runs (88 to 97 atoms): 42 to 57 s each on 16 vCPUs (AMD EPYC).", "rev-vdW-DF2 force constants of an adsorbate by finite differences in our DFT code, 2 runs (97 atoms): 452 to 616 s each on 16 vCPUs (AMD EPYC, Intel Xeon)."]}